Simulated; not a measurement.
{"formula": "CuMn5Cl12", "space_group": "C2/m", "property": "band gap", "method": {"name": "HSE06, without phonons or spin–orbit coupling", "program": "dft", "known_error": "In our tests on 44 magnetic insulators of 3d metals, HSE06 missed the measured gap, mostly an edge of absorption, by 0.7 eV on average, and was usually too wide."}, "notes": ["Whether the gap is direct is left open, since the calculated cell is nearly 3 copies of a smaller one, whose bands it folds together.", "The remaining notes are on the crystal's structure and ground state.", "r²SCAN binds monovalent Cu in halides too weakly against divalent Cu and the metal, by 0.3 to 0.5 eV for each Cu atom in our tests against measurement. So it makes the real CuCl, CuBr and CuI unstable, and halides with less Cu too stable.", "r²SCAN+U+rVV10 can choose the wrong magnetic order, or give one to a crystal that really has none."], "caution": "The crystal's structure or ground state is in some doubt; see the notes after the results.", "structure": {"cell": {"a": 6.422, "b": 10.849, "c": 11.771, "beta": 80.51}, "sites": [["Cu", "2a", 0, 0, 0], ["Mn", "2d", 0, 0.5, 0.5], ["Mn", "4g", 0, 0.3384, 0], ["Mn", "4h", 0, 0.1667, 0.5], ["Cl", "4i", 0.2043, 0, 0.3798], ["Cl", "4i", 0.389, 0, 0.8734], ["Cl", "8j", 0.117, 0.1557, 0.1126], ["Cl", "8j", 0.2043, 0.3328, 0.3787]], "relaxed_in": "r²SCAN+U+rVV10 (U = 1.7 eV on Mn)", "starting_structure": "a calculated one from the Alexandria database"}, "values": {"band_gap_eV": 2.03, "gap_type": null, "least_direct_gap_eV": null, "sizes_of_the_largest_moments_within_atomic_spheres_μB": {"Mn": 4.5, "Cu": 0.68}}, "ground_state": {"method": "r²SCAN+U+rVV10", "program": "dft", "energy_above_hull_meV_per_atom": 14, "band_gap_eV": 0.71, "magnetic_order": "ferrimagnetic", "kind_of_order_is_decided_in_this_method": false}, "notes_on_the_results": {"notes": ["The remaining notes are on the crystal's structure and ground state.", "The magnetic order is undecided, since the lowest states are too close to rank with confidence.", "The gap depends on the order: in r²SCAN+U+rVV10 and on the same k-points, another state, with opposed spins and no net moment, has a gap that is 0.06 eV wider."]}, "run_times": {"this_property": ["HSE06 single point with band energies (18 atoms, 24 k-points, bands at 6 k-points, spin-polarised): 1.9 min on 16 vCPUs (Intel Xeon)."]}}